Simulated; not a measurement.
{"formula": "Pt2RhIn", "space_group": "P4/mmm", "property": "relaxed structure and formation energy", "method": {"name": "r²SCAN", "program": "our DFT code", "known_error": "On alloys and other crystals with few anions or none in our tests, it missed measured formation enthalpies by 0.05 eV per atom and volumes by 1.5% on average. Its competing phases and elements may have used any of our builds. Put on one zero, their energies agreed within 0.13 meV per atom in nine of ten, but about one magnetic run in fifty ended in another state."}, "notes": ["A learned potential took the relaxation's first steps, and DFT finished it. No distortion of lower symmetry was looked for, except any that an order of spins or orbitals brings, so the crystal may be unstable against one.", "The values with spin–orbit coupling rest on a further run, with no atom moved. All the others leave it out. In our tests on six compounds, our DFT code and VASP differed by 0.01 eV per atom on average in the coupling's effect on the formation energy.", "The hull is built from a list of measured and predicted phases of these elements, in the same method. Most of those were relaxed by a learned potential and then loosely by DFT, which in a few left the potential's cell as it was.", "In our tests the cohesive energies of 22 transition metals missed by 0.4 eV per atom on average, and a compound carries its elements' errors in proportion.", "The states at the Fermi level are averaged over about 0.1 eV.", "The formation energy is relative to fcc Pt, fcc Rh and tetragonal In.", "Our list of phases has no other structure of this formula, so none was compared."], "values": {"formation_energy_eV_per_atom": -0.365, "energy_above_hull_meV_per_atom": 22, "cohesive_energy_eV_per_atom": 5.17, "band_gap_eV": 0.0, "states_at_fermi_level_per_eV_per_atom": 0.84, "unenhanced_sommerfeld_coefficient_mJ_per_K2_per_mol_of_atoms": 1.98, "density_g_per_cm3": 15.96, "volume_Å3_per_atom": 15.81, "magnetic_order": "none", "formation_energy_with_spin_orbit_eV_per_atom": -0.346, "band_gap_with_spin_orbit_eV": 0.0, "states_at_fermi_level_with_spin_orbit_per_eV_per_atom": 0.85, "dimensions_of_bonding": 3, "is_polar": false, "nearest_neighbours_Å": {"Pt–Pt": 2.78, "Rh–In": 2.78}, "neighbours": {"Pt": "4 Pt at 2.78 Å, 4 Rh at 2.84 Å and 4 In at 2.84 Å [cuboctahedron]", "Rh": "4 In at 2.78 Å and 8 Pt at 2.84 Å [cuboctahedron]", "In": "4 Rh at 2.78 Å and 8 Pt at 2.84 Å [cuboctahedron]"}, "shortest_distances_of_other_pairs_Å": {"Rh–Rh": 3.93, "In–In": 3.93}, "lowest_mixture_of_other_formulas": [{"formula": "Pt3In2", "space_group": "P6_3/mmc", "share_of_atoms": 0.417, "formation_energy_eV_per_atom": -0.583, "structure_is_from": "the Materials Project"}, {"formula": "Pt3In", "space_group": "Pm-3m", "share_of_atoms": 0.333, "formation_energy_eV_per_atom": -0.433, "structure_is_from": "the Materials Project"}, {"formula": "Rh", "share_of_atoms": 0.25}], "energy_above_that_mixture_meV_per_atom": 22}, "structure": {"cell": {"a": 3.93, "c": 4.095}, "sites": [["Pt", "2e", 0, 0.5, 0.5], ["Rh", "1a", 0, 0, 0], ["In", "1c", 0.5, 0.5, 0]], "relaxed_in": "r²SCAN", "before_relaxation": {"source": "a calculated one from the Alexandria database", "space_group": "P4/mmm", "cell": {"a": 3.975, "c": 4.107}, "sites": [["Pt", "2e", 0, 0.5, 0.5], ["Rh", "1a", 0, 0, 0], ["In", "1c", 0.5, 0.5, 0]]}}, "notes_on_the_results": {"notes": ["No lower state came from starting with parallel or opposed spins."]}, "run_times": {"relaxation_and_ground_state": ["The learned potential PET-MAD, first guess at the structure, which DFT may not use (4 atoms): 16 s on 4 vCPUs (AMD EPYC).", "Our DFT code, r²SCAN single point, 16 runs: from 4 s (4 atoms, 500 k-points, light settings) to 18 s (8 atoms, 250 k-points, spin-polarised, light settings) on 4 vCPUs (AMD EPYC), summing to 2.5 min.", "Our DFT code, r²SCAN relaxation (4 atoms, 588 k-points, 5 steps): 11 s on 4 vCPUs (AMD EPYC).", "Our DFT code, r²SCAN relaxation (4 atoms, 3,168 k-points, 5 steps): 7 s on 16 vCPUs (AMD EPYC).", "Our DFT code, r²SCAN single point with band energies (4 atoms, 686 k-points, bands at 292 k-points): 8 s on 4 vCPUs (AMD EPYC).", "Our DFT code, r²SCAN single point with density of states (4 atoms, 2,662 k-points): 16 s on 4 vCPUs (AMD EPYC).", "Our DFT code, r²SCAN+SOC single point with density of states (4 atoms, 2,662 k-points): 21 s on 16 vCPUs (AMD EPYC).", "Together these used 21 vCPU-minutes."]}}